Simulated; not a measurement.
{"formula": "GdRu2P2", "space_group": "I4/mmm", "property": "surface energy and work function", "of": {"face": "(1 0 1)", "termination": "P, with Ru at 0.46 Å beneath it as cut"}, "method": {"name": "r²SCAN on a slab", "program": "dft", "known_error": "In our r²SCAN tests on four faces of Fe and Ni, work functions were 0.25 to 1.0 eV too low, and Fe's mean surface energy matched measurement; other magnets' are untested."}, "notes": ["The slab was started in the crystal's magnetic order, and no other was tried at the face.", "The surface stress is rough: in our test on one face of a metal, it went from 0.8 to 1.9 N/m with the mesh and the thickness.", "The moments are sizes, for each element's outermost atoms, however deep those lie. Each is within a sphere whose radius is about 0.4 of its atom's shortest bond, so a change in that bond at the face changes the value by that alone.", "The slab is bare and stoichiometric. A learned potential (PET-OMat, with Tb for Gd) chose its cut and starting positions, from which r²SCAN relaxed it. A reconstruction may have been missed, and no other thickness was tried.", "The remaining notes are on the crystal's structure and ground state.", "r²SCAN can choose the wrong magnetic order in a metal."], "structure": {"cell": {"a": 4.037, "c": 9.676}, "sites": [["Gd", "2a", 0, 0, 0], ["Ru", "4d", 0, 0.5, 0.25], ["P", "4e", 0, 0, 0.3724]], "relaxed_in": "r²SCAN", "starting_structure": "a calculated one from the Materials Project", "slab": {"atoms": 30, "thickness_A": 11.2, "surface_cell": {"a": 4.04, "b": 10.48, "gamma": 90.0}}}, "values": {"surface_energy_J_per_m2": 1.73, "work_function_eV": 4.83, "tensile_surface_stress_averaged_over_directions_N_per_m": 1.3, "outer_atoms_move_out_from_slab_middle_A": {"P": 0.04}, "moment_within_spheres_of_topmost_atoms_μB": {"Gd": 7.06}, "their_moment_within_spheres_in_the_crystal_μB": {"Gd": 7.07}}, "ground_state": {"method": "r²SCAN", "program": "dft", "energy_above_hull_meV_per_atom": 0, "magnetic_order": "antiferromagnetic"}, "notes_on_the_results": {"notes": ["The cut breaks 18.9 Gd–P (3.11 Å), 9.4 Gd–Ru (3.15 Å), 9.4 Ru–P (2.34 Å), 9.4 Ru–Ru (2.85 Å) and 4.7 P–P (2.47 Å) bonds per nm², for the two new faces together."]}, "run_times": {"this_property": ["The learned potential PET-OMat, first guess at the structure, which DFT may not use (10 atoms): 9 s on 4 vCPUs (AMD EPYC).", "The learned potential PET-OMat, screening and relaxations of candidate slabs, 3 runs (at most 96 atoms): from 38 s (1 face) to 2.3 min (13 faces) on 16 vCPUs (AMD EPYC), summing to 3.7 min.", "r²SCAN relaxation in a fixed cell, 4 runs (spin-polarised, cell with vacuum): from 47 s (20 atoms, 81 k-points, 5 steps) to 3.5 min (50 atoms, 27 k-points, 6 steps) on 16 vCPUs, summing to 8.3 min.", "r²SCAN single point, 8 runs (spin-polarised): from 28 s (10 atoms, 1,372 k-points) to 6.2 min (50 atoms, 56 k-points, cell with vacuum) on 16 vCPUs, summing to 15 min.", "Together these used 7.2 vCPU-hours.", "These runs were for 4 cuts of its faces together."]}}